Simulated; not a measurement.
{"fragment": "CH3CH2CH", "formula": "C3H6", "face": "Mo(321)", "about": "Part of a network of reactions for the thermal atomic layer deposition of Mo on itself. The slab was cut from the crystal at rev-vdW-DF2's lattice (a = 3.149 Å), and is 8.2 Å thick, with its lowest 45% of atoms held. It has narrow (110) terraces, between close-packed steps. In rev-vdW-DF2's tests of this slab with Cl, CO and an adatom, a finer k-mesh than the energies' moved an energy of adsorption by up to 0.02 eV (0.9%), a wider cell (where the site was the same) by 0.010 eV (0.5%), and more held layers by 0.007 eV (0.4%), where the percentages are of those energies' mean size.", "method": "Plane-wave PAW DFT. rev-vdW-DF2 made the structures and vibrations, from starts that learned potentials proposed, and r²SCAN+rVV10, optB88-vdW and RPBE are single points on those structures. optB88-vdW is close kin to rev-vdW-DF2, so their agreement shows little, and RPBE has no dispersion, so it binds large fragments too weakly. A star marks what is adsorbed. Each fragment is alone in its cell on a clean face, where a film that grows is crowded and rough. Energies are electronic, with no zero-point energy unless they say so. The slab is Mo66, with its lowest 30 atoms held, in a cell of 1.11 nm² by 25 Å, with a dipole correction. Its k-mesh is 2×2 shifted for structures and 3×3 for energies, which are extrapolated from a Gaussian smearing of 0.2 eV. Each energy had a search for lower electronic states. rev-vdW-DF2's also tested for a magnet, and the other methods have spin only where it found one. Free molecules and solids were relaxed in rev-vdW-DF2 too, in cells and meshes of their own, and each method has one cutoff for them and the slab. Atoms count as bonded within 1.22 times the sum of their covalent radii plus 0.1 Å, and hollows of different stacking aren't told apart. Wavenumbers are with the slab held still, so by the reduced mass the stretch of a bond to one of its atoms is too low, by up to about half where that atom is much the lighter.", "search": "The learned potential PET-MAD relaxed 112 starts, which were made by docking it at random sites. It then tried 64 changes to the lowest. Another learned potential relaxed 144 more starts. DFT relaxed 5 of the proposed structures.", "known_errors": ["Against 9 binding energies of H, O and small molecules on Ru, Rh and Ir, derived from measurements, the mean absolute error was 0.33 eV (29% of the mean size) in rev-vdW-DF2, 0.49 (43%) in r²SCAN+rVV10, 0.33 (29%) in optB88-vdW and 0.29 (25%) in RPBE. In rev-vdW-DF2, all of them were too strong. RPBE's error is mostly that of NH₃ and two alkanes, which it binds too weakly or not at all. In rev-vdW-DF2, 7 differences between them of over 0.2 eV (0.61 on average) were 25% off, and 100% had the right sign. So rev-vdW-DF2 missed our pass mark (0.2 eV and 25%, with differences under 50% off and 85% right in sign). Trends between faces are barely tested. No measured case had a halogen, a precursor or a large ligand, or was on Mo or a compound.", "A random 75 early fragments were searched again, about three times as hard and from another seed. In rev-vdW-DF2 that found a state over 0.1 eV lower (3% of a mean formation energy) in 6 of them, by at most 0.8 eV. The larger ones among them had had about 50 to 65 starts on PET-MAD, where later ones have 112."], "first_starts_that_became_something_else_on_PET-MAD": {"CH3CH2C* + H*": 1, "CH3CCH* + 2 H*": 1}, "formation_energy_eV": {"reaction": "3 CH4(g) → CH3CH2CH* + 3 H2(g)", "rev-vdW-DF2": 1.36, "r²SCAN+rVV10": 1.43, "optB88-vdW": 1.43, "RPBE": 2.49, "range": "1.13 eV, 67% of their mean size (0.07 eV without RPBE)", "signs": "agree"}, "in_rev-vdW-DF2": {"bonded": "C to 3 Mo; H to 1 Mo (×2); C to 1 Mo", "bonds_to_the_slab_Å": {"C1–Mo(s)": [2.17, 2.22, 2.27], "H2–Mo(s)": [2.01], "C3–Mo(s)": [2.58], "H5–Mo(s)": [2.05]}, "own_bonds_Å": {"C1–H2": 1.16, "C1–C3": 1.52, "C3–H4": 1.1, "C3–H5": 1.16, "C3–C6": 1.53, "C6–H7": 1.1, "C6–H8": 1.1, "C6–H9": 1.1}, "bader_charge_e": -0.77, "bader_charges_e": {"C1": -0.72, "H2": -0.05, "C3": 0.0, "H4": 0.03, "H5": -0.05, "C6": 0.02, "H7": -0.0, "H8": 0.0, "H9": 0.0}, "work_function_eV": {"clean": 4.45, "with_it": 4.11}, "d_band_centre_of_the_bonded_atoms_when_clean_eV": -0.17, "largest_move_of_a_slab_atom_Å": 0.12, "wavenumbers_cm-1": "68 87 169 207 239 297 362 518 580 713 886 1027 1032 1037 1182 1260 1325 1353 1422 1432 1501 2282 2370 2915 2920 2988 3006", "poses_and_their_eV_above_it_on_the_structures_mesh": [["C to 3 Mo; H to 1 Mo (×2); C to 1 Mo", 0.0], ["C to 3 Mo; H to 1 Mo (×2); C to 1 Mo", 0.04], ["C to 3 Mo; H to 1 Mo (×2); C to 1 Mo", 0.07], ["C to 4 Mo; H to 2 Mo; C to 1 Mo; H to 1 Mo", 0.2]], "structure_Å": "C1 0.00 0.00 1.20; H2 0.94 -0.33 1.79; C3 -1.16 -0.66 1.92; H4 -1.73 0.08 2.51; H5 -2.00 -0.98 1.17; C6 -0.82 -1.89 2.75; H7 -0.28 -2.63 2.14; H8 -0.18 -1.61 3.60; H9 -1.73 -2.37 3.14; Mo(s) -1.12 -0.65 -0.66; Mo(s) -0.15 1.83 0.05; Mo(s) 1.87 -0.20 0.01"}, "run_times": ["a search for a fragment's poses with the learned potential PET-MAD (75 atoms): 278 s on 16 vCPUs (Intel Xeon).", "relaxations with a learned potential, and not DFT (75 atoms): 28 s on one shared H100.", "rev-vdW-DF2 relaxation of a slab, 6 runs (66 to 75 atoms): 29 to 618 s each on 16 vCPUs (AMD EPYC, Intel Xeon).", "rev-vdW-DF2 single point on a slab, with a search for lower electronic states, 3 runs (66 to 75 atoms): 16 to 397 s each on 16 vCPUs (AMD EPYC).", "r²SCAN+rVV10 single point on a slab, with a search for lower electronic states, 2 runs (66 to 75 atoms): 117 to 256 s each on 16 vCPUs (AMD EPYC, Intel Xeon).", "optB88-vdW single point on a slab, with a search for lower electronic states, 2 runs (66 to 75 atoms): 36 to 151 s each on 16 vCPUs (AMD EPYC, Intel Xeon).", "RPBE single point on a slab, with a search for lower electronic states, 2 runs (66 to 75 atoms): 34 to 82 s each on 16 vCPUs (AMD EPYC, Intel Xeon).", "rev-vdW-DF2 force constants of an adsorbate by finite differences in the DFT code, 2 runs (75 atoms): 491 to 662 s each on 16 vCPUs (AMD EPYC, Intel Xeon)."]}